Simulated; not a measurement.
{"formula": "KF", "space_group": "Fm-3m", "property": "the elastic constants, and the bulk, shear and Young's moduli, in a hybrid", "method": {"name": "small strains in a hybrid, starting from the crystal as relaxed in PBE0", "program": "dft", "run_in": "PBE0", "as_run": ["The DFT code strained the relaxed crystal in PBE0. Its stresses are corrected for a coarse k-mesh by runs of r²SCAN."], "in_general": "The crystal is strained slightly along each independent direction, in the hybrid that relaxed it and its own magnetic order. Each cell's atoms are relaxed on a coarse k-mesh, and r²SCAN's change of stress on a fine one corrects for that, except in a magnetic or correlated insulator, or where a strain nearly closes r²SCAN's gap. The moduli are Hill's means at 0 K. The DFT code relaxes the crystal and each strained cell's atoms, and gives the stresses. Our own scripts combine them and fit the constants."}, "notes": ["The DFT code strained the relaxed crystal in PBE0. Its stresses are corrected for a coarse k-mesh by runs of r²SCAN."], "values": {"bulk_modulus_in_GPa": 32, "shear_modulus_in_GPa": 18, "Young's_modulus_in_GPa": 45}, "structure": {"cell": {"a": 5.365}, "sites": [["K", "4a", 0, 0, 0], ["F", "4b", 0.5, 0.5, 0.5]], "relaxed_in": "PBE0", "starting_structure": "a measured one from the Crystallography Open Database"}, "notes_on_the_results": {"notes": ["Elastic constants in GPa (atoms relaxed under strains of about 1%): C₁₁ = 65.5, C₁₂ = 14.9, C₄₄ = 14.0.", "A polycrystal, by Hill's mean: bulk modulus 31.8 GPa, shear modulus 17.8 GPa, Young's modulus 44.9 GPa, Poisson's ratio 0.26.", "Held at the hybrid's lattice and not its own, and with its atoms relaxed, r²SCAN gives a bulk modulus of 31.0 GPa and a shear modulus of 17.4 GPa."]}, "run_times": {"this_calculation": ["r²SCAN relaxation in a fixed cell for the elastic constants, 3 runs (2 atoms, 8×8×8 k-mesh, 1 step): 3 to 5 s each on 4 vCPUs, summing to 13 s.", "PBE0 relaxation in a fixed cell for the elastic constants, 2 runs (2 atoms, 4×4×4 k-mesh, 1 step): 3 to 8 s each on 16 vCPUs (AMD EPYC).", "r²SCAN single point for the elastic constants, 4 runs (2 atoms): from 2 s (4×4×4 k-mesh) to 2 s (8×8×8 k-mesh) on 4 vCPUs, summing to 8 s.", "Together these used 4.3 vCPU-minutes."]}}